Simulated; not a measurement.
{"material": "amorphous Si₃N₄ on Ge", "family": "amorphous insulators on silicon, germanium and other cubic channels", "design": {"channel": "Ge", "host": "Si", "guest": null, "share": 0.3, "nitrogen": 1}, "what": "one periodic stack of amorphous Si₃N₄ and Ge(001), with two interfaces", "formula": "Ge88N108Si73", "method": "A stack is periodic, with two abrupt interfaces on Ge(001), and has no native oxide, interlayer, hydrogen or fixed charge. The insulator has just enough extra anions to take the electrons of the faces' cut bonds. The insulator was melted and quenched between the faces by the learned potential PET-MAD, with every mass set to 25 u, under restraints that keep the channel whole, its back bonds free of anions, the anions apart and the film unpolarised. Then r²SCAN relaxed it for up to about eight steps at one k-point, with the channel's inner planes held, and lined up the two sides by the potentials at their atoms. The insulator's edges are medians over 4 cells of the glass alone, which PET-MAD quenched and r²SCAN relaxed. They are from PBE0 with 1/ε∞ of exact exchange, in one snapshot of PET-MAD's zero-point and 300 K vibrations. The channel's edges are HSE06's at r²SCAN's lattice, with the valence edge raised as spin–orbit coupling raises r²SCAN's. The code is our DFT code, but for the channel's lattice and spin–orbit shift and the glass's ε∞, which are VASP's.", "check_against_measurements": {"summary": "This method failed its check, against internal photoemission from one group on 12 channels and photoemission from seven groups on silicon. Between channels, a change in the insulator's conduction edge over the channel's valence edge was 0.68 eV off (root mean square), where 0.5 was allowed and predicting no change gives 0.70. A change of insulator was 0.69 eV off for electrons, against 0.64, and 0.87 for holes, against 0.92. Without silica, both were about twice as far off as predicting no change. Against internal photoemission, the conduction edges of insulators other than silica lay 0.5 eV too low on silicon, on average, and 0.5 eV too high on germanium. Barriers for holes were 0.7 eV too high on average, and Al₂O₃'s and HfO₂'s on silicon 0.9 to 2.3 eV too high. Nine of the alloy channels weren't compared, SiGe among them. The channel's gap, which the barrier for electrons subtracts, is unchecked, as are the density, the permittivity and the bonds.", "properties": {}}, "caveats": ["The potential feels no long-range field, and it sets where the ions near the interface end up, and so the interface's dipole. Melting eight pairs again in r²SCAN moved their mean barriers by up to 0.7 eV, and the standard errors leave that out.", "A stack has a gap if r²SCAN gives it over 0.3 eV at its one k-point. The others are averaged in, and the mean is unsound if they are the majority.", "By our own rule, a cell is partly crystallised if its cations' strongest Bragg peak is over half a perfect crystal's. Glassy ones have 0.15 to 0.4 of it, and some lie between.", "The hybrid's gaps of these glasses can miss those of real films by about 2 eV either way. Silica's is 9.9 eV against a measured 8.9 (Afanas'ev and Stesmans, 2000)."], "this_stack": {"electron_barrier_ev": null, "hole_barrier_ev": null, "r2scan_gap_at_one_k_point_ev": 0.08}, "mean_of_all_stacks": {"electron_barrier_ev": null, "hole_barrier_ev": null, "percent_with_a_gap": 10.0}, "partly_crystallised": false, "strongest_bragg_peak_of_the_cations": 0.172, "mean_atom_of_the_channel_faces": {"bonds_to_insulator_anions": 1.875, "bonds_to_insulator_cations": 0.375, "bonds_along_the_face": 0.125, "share_with_under_four_bonds": 0.062}, "largest_force_left_ev_angstrom": 0.121, "quench_ps": 13.8, "structure_from_learned_potential": {"lattice_angstrom": [[11.361, 0.0, 0.0], [0.0, 11.361, 0.0], [0.0, 0.0, 32.922]], "sites_fractional": [["Ge", 0.9929, 0.037, 0.4519], ["Ge", 0.2524, 0.1948, 0.4258], ["Ge", 0.988, 0.4758, 0.4349], ["Ge", 0.2841, 0.7834, 0.4411], ["Ge", 0.5124, 0.9781, 0.4224], ["Ge", 0.7727, 0.271, 0.4256], ["Ge", 0.5345, 0.5481, 0.4314], ["Ge", 0.7147, 0.6866, 0.426], ["Ge", 0.1426, 0.3698, 0.3945], ["Ge", 0.3876, 0.105, 0.3781], ["Ge", 0.1097, 0.8768, 0.4014], ["Ge", 0.3778, 0.641, 0.3907], ["Ge", 0.6198, 0.3831, 0.3895], ["Ge", 0.8843, 0.1186, 0.3905], ["Ge", 0.6462, 0.856, 0.3857], ["Ge", 0.8774, 0.606, 0.3861], ["Ge", 0.0074, 0.2533, 0.3478], ["Ge", 0.2369, 0.9848, 0.3461], ["Ge", 0.002, 0.7495, 0.3492], ["Ge", 0.2541, 0.5035, 0.3486], ["Ge", 0.5023, 0.254, 0.3445], ["Ge", 0.7567, 0.0004, 0.3458], ["Ge", 0.5017, 0.7518, 0.3437], ["Ge", 0.7466, 0.4943, 0.3431], ["Ge", 0.125, 0.125, 0.3019], ["Ge", 0.375, 0.375, 0.3019], ["Ge", 0.125, 0.625, 0.3019], ["Ge", 0.375, 0.875, 0.3019], ["Ge", 0.625, 0.125, 0.3019], ["Ge", 0.875, 0.375, 0.3019], ["Ge", 0.625, 0.625, 0.3019], ["Ge", 0.875, 0.875, 0.3019], ["Ge", 0.0, 0.0, 0.2588], ["Ge", 0.25, 0.25, 0.2588], ["Ge", 0.0, 0.5, 0.2588], ["Ge", 0.25, 0.75, 0.2588], ["Ge", 0.5, 0.0, 0.2588], ["Ge", 0.75, 0.25, 0.2588], ["Ge", 0.5, 0.5, 0.2588], ["Ge", 0.75, 0.75, 0.2588], ["Ge", 0.125, 0.375, 0.2157], ["Ge", 0.375, 0.125, 0.2157], ["Ge", 0.125, 0.875, 0.2157], ["Ge", 0.375, 0.625, 0.2157], ["Ge", 0.625, 0.375, 0.2157], ["Ge", 0.875, 0.125, 0.2157], ["Ge", 0.625, 0.875, 0.2157], ["Ge", 0.875, 0.625, 0.2157], ["Ge", 0.0, 0.25, 0.1725], ["Ge", 0.25, 0.0, 0.1725], ["Ge", 0.0, 0.75, 0.1725], ["Ge", 0.25, 0.5, 0.1725], ["Ge", 0.5, 0.25, 0.1725], ["Ge", 0.75, 0.0, 0.1725], ["Ge", 0.5, 0.75, 0.1725], ["Ge", 0.75, 0.5, 0.1725], ["Ge", 0.125, 0.125, 0.1294], ["Ge", 0.375, 0.375, 0.1294], ["Ge", 0.125, 0.625, 0.1294], ["Ge", 0.375, 0.875, 0.1294], ["Ge", 0.625, 0.125, 0.1294], ["Ge", 0.875, 0.375, 0.1294], ["Ge", 0.625, 0.625, 0.1294], ["Ge", 0.875, 0.875, 0.1294], ["Ge", 0.9972, 0.0079, 0.081], ["Ge", 0.2542, 0.2427, 0.0863], ["Ge", 0.993, 0.5093, 0.0905], ["Ge", 0.2463, 0.7613, 0.0835], ["Ge", 0.5012, 0.0005, 0.0883], ["Ge", 0.7475, 0.2547, 0.0842], ["Ge", 0.4998, 0.5066, 0.0861], ["Ge", 0.7384, 0.7645, 0.0852], ["Ge", 0.1302, 0.3883, 0.0534], ["Ge", 0.3798, 0.1106, 0.043], ["Ge", 0.1158, 0.8796, 0.0342], ["Ge", 0.3977, 0.6511, 0.0437], ["Ge", 0.6202, 0.3842, 0.0417], ["Ge", 0.8787, 0.1487, 0.0361], ["Ge", 0.6227, 0.9007, 0.0385], ["Ge", 0.8625, 0.6308, 0.0488], ["Ge", 0.9903, 0.3192, 0.0033], ["Ge", 0.2795, 0.969, 0.9922], ["Ge", 0.9988, 0.7158, 0.0006], ["Ge", 0.248, 0.5298, 0.0147], ["Ge", 0.5031, 0.2466, 0.0016], ["Ge", 0.7252, 0.0537, 0.9927], ["Ge", 0.4937, 0.7889, 0.9908], ["Ge", 0.76, 0.5041, 0.0007], ["N", 0.8752, 0.2128, 0.8341], ["N", 0.6004, 0.8704, 0.6989], ["Si", 0.1051, 0.0257, 0.6124], ["N", 0.7389, 0.0087, 0.9371], ["Si", 0.2541, 0.2292, 0.9563], ["Si", 0.1676, 0.7667, 0.7805], ["N", 0.0482, 0.2759, 0.7004], ["N", 0.8956, 0.434, 0.9763], ["Si", 0.6395, 0.274, 0.5826], ["Si", 0.0649, 0.9508, 0.6812], ["Si", 0.1508, 0.2598, 0.7358], ["N", 0.5792, 0.4059, 0.5575], ["N", 0.8786, 0.8693, 0.8144], ["Si", 0.717, 0.7624, 0.5239], ["N", 0.4103, 0.6933, 0.8933], ["N", 0.743, 0.5712, 0.6191], ["N", 0.6542, 0.5791, 0.6913], ["Si", 0.548, 0.5502, 0.7283], ["Si", 0.035, 0.7651, 0.9102], ["Si", 0.6401, 0.9004, 0.9188], ["Si", 0.8598, 0.648, 0.5929], ["Si", 0.8671, 0.8013, 0.6938], ["N", 0.4078, 0.591, 0.5613], ["N", 0.4024, 0.1752, 0.8826], ["N", 0.9525, 0.6905, 0.9461], ["Si", 0.5189, 0.9341, 0.7919], ["Si", 0.2322, 0.3734, 0.5438], ["N", 0.136, 0.8457, 0.826], ["Si", 0.4251, 0.684, 0.7935], ["N", 0.2871, 0.0128, 0.5214], ["N", 0.119, 0.6107, 0.9948], ["N", 0.3524, 0.3499, 0.5739], ["N", 0.4728, 0.5549, 0.8207], ["N", 0.7013, 0.8099, 0.8814], ["Si", 0.4051, 0.4099, 0.6694], ["Si", 0.2998, 0.1296, 0.6783], ["Si", 0.8855, 0.9299, 0.7634], ["Si", 0.3523, 0.3122, 0.8654], ["Si", 0.6399, 0.7918, 0.7427], ["N", 0.6083, 0.6665, 0.5401], ["N", 0.8326, 0.0045, 0.5794], ["Si", 0.8701, 0.6658, 0.7728], ["Si", 0.2435, 0.787, 0.7017], ["Si", 0.3111, 0.9443, 0.5687], ["N", 0.1861, 0.6366, 0.7084], ["N", 0.2716, 0.0432, 0.8065], ["Si", 0.7562, 0.4225, 0.7698], ["N", 0.2408, 0.294, 0.83], ["N", 0.4827, 0.3013, 0.8257], ["Si", 0.981, 0.1753, 0.869], ["Si", 0.0907, 0.343, 0.9223], ["N", 0.3595, 0.0818, 0.5965], ["Si", 0.8207, 0.4345, 0.6205], ["Si", 0.884, 0.9049, 0.6155], ["N", 0.0314, 0.9082, 0.9011], ["N", 0.1076, 0.647, 0.5536], ["Si", 0.6208, 0.5178, 0.5243], ["N", 0.068, 0.4964, 0.9162], ["N", 0.4118, 0.8412, 0.5648], ["N", 0.4998, 0.5286, 0.4859], ["N", 0.7671, 0.4768, 0.5078], ["N", 0.2402, 0.3151, 0.911], ["Si", 0.6342, 0.8503, 0.6469], ["Si", 0.5195, 0.1715, 0.8492], ["N", 0.6248, 0.5795, 0.8825], ["Si", 0.0491, 0.2637, 0.5571], ["Si", 0.6694, 0.6776, 0.9196], ["N", 0.7941, 0.7756, 0.7402], ["N", 0.1164, 0.2811, 0.9699], ["N", 0.2819, 0.65, 0.7781], ["Si", 0.3193, 0.7837, 0.9156], ["N", 0.2551, 0.143, 0.7293], ["N", 0.8931, 0.3544, 0.4521], ["Si", 0.4951, 0.0704, 0.6256], ["N", 0.6244, 0.1792, 0.9713], ["N", 0.4187, 0.8279, 0.8127], ["N", 0.9316, 0.5153, 0.5966], ["N", 0.7739, 0.7105, 0.476], ["Si", 0.3632, 0.9506, 0.8362], ["Si", 0.1611, 0.5938, 0.9449], ["N", 0.1697, 0.8991, 0.5876], ["N", 0.8492, 0.3101, 0.7541], ["N", 0.9324, 0.019, 0.5002], ["N", 0.656, 0.201, 0.8777], ["N", 0.3415, 0.1714, 0.4723], ["Si", 0.9988, 0.7804, 0.8275], ["N", 0.5328, 0.6822, 0.7538], ["N", 0.4362, 0.0561, 0.6735], ["N", 0.1291, 0.6277, 0.626], ["N", 0.9834, 0.9863, 0.64], ["N", 0.778, 0.6589, 0.8174], ["N", 0.3636, 0.8518, 0.9628], ["N", 0.3346, 0.2797, 0.6568], ["N", 0.9577, 0.9043, 0.717], ["Si", 0.3481, 0.413, 0.9349], ["Si", 0.3801, 0.0499, 0.9115], ["N", 0.606, 0.438, 0.7593], ["Si", 0.6082, 0.5934, 0.6409], ["Si", 0.6839, 0.9956, 0.5686], ["Si", 0.9227, 0.0863, 0.5458], ["N", 0.2982, 0.9349, 0.884], ["Si", 0.2166, 0.134, 0.5], ["N", 0.0051, 0.5691, 0.4828], ["Si", 0.0763, 0.5326, 0.5895], ["Si", 0.1441, 0.6031, 0.5061], ["N", 0.2668, 0.6845, 0.4857], ["N", 0.8597, 0.5033, 0.8841], ["N", 0.3883, 0.9076, 0.451], ["Si", 0.0779, 0.669, 0.6727], ["Si", 0.1422, 0.3796, 0.8028], ["N", 0.7154, 0.4104, 0.8246], ["Si", 0.2901, 0.009, 0.7564], ["N", 0.7632, 0.3118, 0.6045], ["N", 0.4882, 0.482, 0.6335], ["Si", 0.8137, 0.5553, 0.6957], ["N", 0.912, 0.25, 0.5345], ["N", 0.1805, 0.7251, 0.921], ["N", 0.721, 0.2382, 0.4786], ["N", 0.9732, 0.2705, 0.9044], ["N", 0.0955, 0.0913, 0.8546], ["Si", 0.636, 0.1174, 0.9238], ["N", 0.017, 0.7066, 0.7811], ["N", 0.7456, 0.5843, 0.9517], ["N", 0.6702, 0.8968, 0.5322], ["N", 0.8308, 0.5386, 0.7485], ["N", 0.5287, 0.2181, 0.6136], ["Si", 0.8896, 0.5438, 0.9372], ["N", 0.6059, 0.9734, 0.6156], ["N", 0.6453, 0.1397, 0.5502], ["N", 0.6009, 0.7808, 0.9485], ["N", 0.2836, 0.0829, 0.9506], ["N", 0.3732, 0.8163, 0.6846], ["Si", 0.3672, 0.5789, 0.5093], ["Si", 0.6391, 0.1335, 0.4997], ["Si", 0.3802, 0.2327, 0.6044], ["N", 0.9245, 0.6608, 0.6847], ["N", 0.6499, 0.8681, 0.7894], ["N", 0.9518, 0.7733, 0.6032], ["N", 0.9971, 0.6852, 0.867], ["Si", 0.4943, 0.7238, 0.5724], ["N", 0.2893, 0.5257, 0.9591], ["Si", 0.3939, 0.0277, 0.4845], ["Si", 0.4549, 0.4598, 0.5815], ["Si", 0.1824, 0.1591, 0.819], ["N", 0.4997, 0.0315, 0.8303], ["N", 0.0491, 0.1221, 0.5764], ["Si", 0.4713, 0.5748, 0.874], ["Si", 0.7637, 0.2901, 0.8563], ["N", 0.5645, 0.7285, 0.6228], ["N", 0.1136, 0.393, 0.576], ["N", 0.4041, 0.4934, 0.7132], ["N", 0.2463, 0.4841, 0.5097], ["Si", 0.5441, 0.4246, 0.8074], ["Si", 0.1316, 0.9445, 0.8674], ["Si", 0.8603, 0.6043, 0.5019], ["Si", 0.8288, 0.3328, 0.5007], ["N", 0.199, 0.4053, 0.7541], ["Si", 0.2613, 0.5407, 0.7391], ["N", 0.212, 0.8753, 0.7459], ["N", 0.8752, 0.0708, 0.7652], ["Si", 0.4574, 0.9246, 0.7007], ["Si", 0.9162, 0.1963, 0.7821], ["N", 0.5274, 0.009, 0.9154], ["N", 0.7857, 0.8471, 0.6515], ["N", 0.1354, 0.1101, 0.455], ["N", 0.8391, 0.6869, 0.5439], ["Si", 0.9199, 0.3316, 0.7076], ["Si", 0.7451, 0.5488, 0.8531], ["Si", 0.1034, 0.7559, 0.5927], ["N", 0.1224, 0.8146, 0.6716], ["N", 0.4139, 0.438, 0.8898], ["Si", 0.0054, 0.5333, 0.8669], ["N", 0.1775, 0.0548, 0.6594], ["N", 0.4403, 0.9781, 0.7497], ["N", 0.0507, 0.464, 0.8264], ["N", 0.5447, 0.0518, 0.4736], ["N", 0.8509, 0.4216, 0.6747], ["Si", 0.7431, 0.8089, 0.8302], ["N", 0.0796, 0.2281, 0.7841], ["N", 0.1676, 0.2524, 0.5241], ["N", 0.3833, 0.305, 0.9696]]}, "structure_after_r2scan": {"lattice_angstrom": [[11.361, 0.0, 0.0], [0.0, 11.361, 0.0], [0.0, 0.0, 32.922]], "sites_fractional": [["Ge", 0.9744, 0.0627, 0.4549], ["Ge", 0.2457, 0.1926, 0.4255], ["Ge", 0.9826, 0.4717, 0.4351], ["Ge", 0.2832, 0.7792, 0.4411], ["Ge", 0.5069, 0.9768, 0.4221], ["Ge", 0.7657, 0.2705, 0.4257], ["Ge", 0.5339, 0.5475, 0.4314], ["Ge", 0.7119, 0.6849, 0.426], ["Ge", 0.1398, 0.3698, 0.3955], ["Ge", 0.3839, 0.1052, 0.3785], ["Ge", 0.118, 0.8712, 0.3966], ["Ge", 0.3764, 0.6371, 0.3898], ["Ge", 0.6155, 0.3831, 0.3886], ["Ge", 0.8777, 0.119, 0.3891], ["Ge", 0.6429, 0.8547, 0.3868], ["Ge", 0.8756, 0.6048, 0.3868], ["Ge", 0.0067, 0.2532, 0.3482], ["Ge", 0.2381, 0.9846, 0.3449], ["Ge", 0.9993, 0.7471, 0.3481], ["Ge", 0.2515, 0.5017, 0.3481], ["Ge", 0.5004, 0.252, 0.344], ["Ge", 0.7524, 0.9966, 0.3454], ["Ge", 0.4998, 0.7515, 0.3439], ["Ge", 0.746, 0.4939, 0.3431], ["Ge", 0.125, 0.125, 0.3019], ["Ge", 0.375, 0.375, 0.3019], ["Ge", 0.125, 0.625, 0.3019], ["Ge", 0.375, 0.875, 0.3019], ["Ge", 0.625, 0.125, 0.3019], ["Ge", 0.875, 0.375, 0.3019], ["Ge", 0.625, 0.625, 0.3019], ["Ge", 0.875, 0.875, 0.3019], ["Ge", 0.0, 0.0, 0.2588], ["Ge", 0.25, 0.25, 0.2588], ["Ge", 0.0, 0.5, 0.2588], ["Ge", 0.25, 0.75, 0.2588], ["Ge", 0.5, 0.0, 0.2588], ["Ge", 0.75, 0.25, 0.2588], ["Ge", 0.5, 0.5, 0.2588], ["Ge", 0.75, 0.75, 0.2588], ["Ge", 0.125, 0.375, 0.2157], ["Ge", 0.375, 0.125, 0.2157], ["Ge", 0.125, 0.875, 0.2157], ["Ge", 0.375, 0.625, 0.2157], ["Ge", 0.625, 0.375, 0.2157], ["Ge", 0.875, 0.125, 0.2157], ["Ge", 0.625, 0.875, 0.2157], ["Ge", 0.875, 0.625, 0.2157], ["Ge", 0.0, 0.25, 0.1725], ["Ge", 0.25, 0.0, 0.1725], ["Ge", 0.0, 0.75, 0.1725], ["Ge", 0.25, 0.5, 0.1725], ["Ge", 0.5, 0.25, 0.1725], ["Ge", 0.75, 0.0, 0.1725], ["Ge", 0.5, 0.75, 0.1725], ["Ge", 0.75, 0.5, 0.1725], ["Ge", 0.125, 0.125, 0.1294], ["Ge", 0.375, 0.375, 0.1294], ["Ge", 0.125, 0.625, 0.1294], ["Ge", 0.375, 0.875, 0.1294], ["Ge", 0.625, 0.125, 0.1294], ["Ge", 0.875, 0.375, 0.1294], ["Ge", 0.625, 0.625, 0.1294], ["Ge", 0.875, 0.875, 0.1294], ["Ge", 0.9954, 0.0081, 0.0813], ["Ge", 0.2517, 0.2421, 0.0865], ["Ge", 0.9926, 0.5095, 0.0904], ["Ge", 0.2452, 0.7605, 0.0835], ["Ge", 0.4998, 0.001, 0.0882], ["Ge", 0.745, 0.2546, 0.0842], ["Ge", 0.4995, 0.506, 0.0865], ["Ge", 0.7375, 0.7643, 0.0855], ["Ge", 0.1248, 0.3838, 0.053], ["Ge", 0.374, 0.1076, 0.0429], ["Ge", 0.1099, 0.8759, 0.0345], ["Ge", 0.3921, 0.6448, 0.0436], ["Ge", 0.6137, 0.3798, 0.0413], ["Ge", 0.8732, 0.1459, 0.0359], ["Ge", 0.6169, 0.8964, 0.0383], ["Ge", 0.8565, 0.6267, 0.0487], ["Ge", 0.9841, 0.3146, 0.0036], ["Ge", 0.2733, 0.9642, 0.9924], ["Ge", 0.9935, 0.71, 0.0014], ["Ge", 0.2411, 0.5243, 0.0151], ["Ge", 0.4948, 0.2413, 0.0015], ["Ge", 0.7179, 0.0496, 0.9924], ["Ge", 0.486, 0.7838, 0.9912], ["Ge", 0.7542, 0.5001, 0.0007], ["N", 0.8652, 0.2056, 0.8337], ["N", 0.591, 0.8632, 0.6984], ["Si", 0.0963, 0.0204, 0.612], ["N", 0.7285, 0.0021, 0.9372], ["Si", 0.2447, 0.2228, 0.956], ["Si", 0.1577, 0.7588, 0.7801], ["N", 0.039, 0.2693, 0.7003], ["N", 0.8882, 0.4278, 0.9771], ["Si", 0.6319, 0.2689, 0.5825], ["Si", 0.055, 0.9437, 0.6804], ["Si", 0.1423, 0.2535, 0.7353], ["N", 0.573, 0.4008, 0.5572], ["N", 0.8672, 0.86, 0.814], ["Si", 0.7097, 0.7569, 0.5236], ["N", 0.4047, 0.687, 0.8943], ["N", 0.7354, 0.5649, 0.6194], ["N", 0.6436, 0.5721, 0.6907], ["Si", 0.5373, 0.5432, 0.7276], ["Si", 0.0273, 0.7589, 0.9101], ["Si", 0.6309, 0.8926, 0.9189], ["Si", 0.852, 0.6413, 0.593], ["Si", 0.8574, 0.7939, 0.6931], ["N", 0.4008, 0.5851, 0.5605], ["N", 0.3924, 0.1682, 0.8822], ["N", 0.949, 0.6833, 0.9469], ["Si", 0.5087, 0.9261, 0.7913], ["Si", 0.2258, 0.3676, 0.5431], ["N", 0.1251, 0.8388, 0.8257], ["Si", 0.4155, 0.6769, 0.7931], ["N", 0.2807, 0.0078, 0.5212], ["N", 0.1118, 0.6045, 0.9959], ["N", 0.346, 0.3431, 0.5727], ["N", 0.4642, 0.5486, 0.8207], ["N", 0.6914, 0.8009, 0.8816], ["Si", 0.3951, 0.4042, 0.6685], ["Si", 0.2902, 0.1236, 0.6775], ["Si", 0.876, 0.9209, 0.7627], ["Si", 0.3427, 0.3058, 0.8649], ["Si", 0.6296, 0.7841, 0.7418], ["N", 0.6008, 0.6618, 0.5395], ["N", 0.8225, 0.0004, 0.58], ["Si", 0.8593, 0.6576, 0.7721], ["Si", 0.2344, 0.7811, 0.7012], ["Si", 0.3027, 0.9385, 0.5685], ["N", 0.1767, 0.6302, 0.7083], ["N", 0.2608, 0.0359, 0.806], ["Si", 0.7453, 0.4144, 0.7687], ["N", 0.2307, 0.287, 0.83], ["N", 0.473, 0.2958, 0.8262], ["Si", 0.971, 0.1678, 0.8687], ["Si", 0.0812, 0.3358, 0.9219], ["N", 0.3501, 0.0756, 0.5963], ["Si", 0.8133, 0.4286, 0.6202], ["Si", 0.8746, 0.8985, 0.6152], ["N", 0.0227, 0.9019, 0.9007], ["N", 0.1019, 0.642, 0.5532], ["Si", 0.6138, 0.5128, 0.5237], ["N", 0.0557, 0.4899, 0.9171], ["N", 0.4042, 0.8361, 0.5641], ["N", 0.4939, 0.5238, 0.4853], ["N", 0.7606, 0.4734, 0.5072], ["N", 0.231, 0.3089, 0.9109], ["Si", 0.6246, 0.8441, 0.6463], ["Si", 0.5078, 0.1634, 0.8484], ["N", 0.6163, 0.5703, 0.8828], ["Si", 0.0425, 0.2603, 0.5571], ["Si", 0.6613, 0.6708, 0.9192], ["N", 0.7844, 0.7679, 0.74], ["N", 0.107, 0.2739, 0.9695], ["N", 0.2721, 0.6421, 0.7783], ["Si", 0.3113, 0.7766, 0.9158], ["N", 0.2459, 0.1365, 0.7289], ["N", 0.8893, 0.3481, 0.4522], ["Si", 0.4861, 0.0644, 0.6253], ["N", 0.6157, 0.1733, 0.9711], ["N", 0.4091, 0.8203, 0.8128], ["N", 0.9242, 0.5089, 0.5963], ["N", 0.7694, 0.7078, 0.4762], ["Si", 0.3517, 0.9428, 0.8356], ["Si", 0.1502, 0.5887, 0.9456], ["N", 0.161, 0.8939, 0.5872], ["N", 0.8391, 0.302, 0.7534], ["N", 0.9106, 0.0252, 0.5008], ["N", 0.6443, 0.1922, 0.8772], ["N", 0.3341, 0.1657, 0.472], ["Si", 0.9882, 0.7729, 0.8271], ["N", 0.5235, 0.6745, 0.7537], ["N", 0.427, 0.0505, 0.6733], ["N", 0.1196, 0.6227, 0.6256], ["N", 0.9748, 0.9791, 0.6392], ["N", 0.7676, 0.65, 0.8173], ["N", 0.3548, 0.8448, 0.9634], ["N", 0.3258, 0.273, 0.656], ["N", 0.9459, 0.8992, 0.7162], ["Si", 0.3372, 0.407, 0.9346], ["Si", 0.3701, 0.043, 0.9109], ["N", 0.5954, 0.4308, 0.7588], ["Si", 0.599, 0.5871, 0.6401], ["Si", 0.6742, 0.9907, 0.5688], ["Si", 0.9094, 0.0886, 0.5479], ["N", 0.288, 0.9278, 0.8838], ["Si", 0.2106, 0.128, 0.4998], ["N", 0.9988, 0.5639, 0.4831], ["Si", 0.0691, 0.5277, 0.589], ["Si", 0.138, 0.598, 0.5057], ["N", 0.2608, 0.6784, 0.4847], ["N", 0.8512, 0.499, 0.8841], ["N", 0.3839, 0.9038, 0.451], ["Si", 0.0689, 0.6627, 0.6724], ["Si", 0.1324, 0.3722, 0.8023], ["N", 0.7056, 0.4021, 0.8242], ["Si", 0.2804, 0.0019, 0.7557], ["N", 0.7555, 0.3055, 0.6047], ["N", 0.4796, 0.4759, 0.6329], ["Si", 0.8028, 0.5489, 0.6949], ["N", 0.9043, 0.2497, 0.5355], ["N", 0.1729, 0.7191, 0.9214], ["N", 0.7144, 0.2359, 0.4785], ["N", 0.9653, 0.2636, 0.9039], ["N", 0.0864, 0.0849, 0.8544], ["Si", 0.625, 0.1101, 0.9236], ["N", 0.0065, 0.6996, 0.7808], ["N", 0.7405, 0.5793, 0.9517], ["N", 0.663, 0.8916, 0.5324], ["N", 0.8193, 0.531, 0.748], ["N", 0.5205, 0.2116, 0.6129], ["Si", 0.8847, 0.5354, 0.9368], ["N", 0.5964, 0.9677, 0.6154], ["N", 0.6397, 0.1348, 0.55], ["N", 0.594, 0.7733, 0.9492], ["N", 0.2747, 0.0765, 0.9503], ["N", 0.3636, 0.8109, 0.6843], ["Si", 0.3611, 0.5728, 0.5084], ["Si", 0.6352, 0.1287, 0.4996], ["Si", 0.3723, 0.2266, 0.6036], ["N", 0.9154, 0.6538, 0.6849], ["N", 0.6395, 0.8591, 0.7891], ["N", 0.9432, 0.7672, 0.6032], ["N", 0.99, 0.6789, 0.867], ["Si", 0.4862, 0.7182, 0.5718], ["N", 0.2787, 0.5188, 0.9594], ["Si", 0.3881, 0.023, 0.4846], ["Si", 0.4479, 0.4537, 0.5807], ["Si", 0.1727, 0.152, 0.8185], ["N", 0.4882, 0.0238, 0.8297], ["N", 0.0381, 0.1199, 0.5773], ["Si", 0.4629, 0.5679, 0.8739], ["Si", 0.7496, 0.2775, 0.854], ["N", 0.5559, 0.7223, 0.6222], ["N", 0.1081, 0.3886, 0.5756], ["N", 0.3939, 0.4872, 0.7127], ["N", 0.2396, 0.4792, 0.5092], ["Si", 0.534, 0.4183, 0.8067], ["Si", 0.1217, 0.938, 0.8666], ["Si", 0.8538, 0.6008, 0.5018], ["Si", 0.8222, 0.3302, 0.5006], ["N", 0.189, 0.399, 0.7538], ["Si", 0.2519, 0.5342, 0.7386], ["N", 0.2031, 0.8672, 0.746], ["N", 0.8704, 0.0618, 0.7668], ["Si", 0.448, 0.9187, 0.7001], ["Si", 0.9084, 0.19, 0.7814], ["N", 0.5173, 0.0008, 0.9154], ["N", 0.7761, 0.8404, 0.651], ["N", 0.1276, 0.1042, 0.4546], ["N", 0.8307, 0.6816, 0.5442], ["Si", 0.9109, 0.3254, 0.7068], ["Si", 0.7362, 0.5398, 0.853], ["Si", 0.0948, 0.7504, 0.5922], ["N", 0.1127, 0.8078, 0.6718], ["N", 0.4019, 0.433, 0.8895], ["Si", 0.9957, 0.5275, 0.8666], ["N", 0.1665, 0.049, 0.6596], ["N", 0.4308, 0.9711, 0.7493], ["N", 0.0426, 0.457, 0.8268], ["N", 0.5382, 0.0491, 0.4736], ["N", 0.8424, 0.4157, 0.6743], ["Si", 0.7324, 0.7997, 0.8296], ["N", 0.0698, 0.2222, 0.7838], ["N", 0.1603, 0.2456, 0.5241], ["N", 0.3741, 0.2987, 0.9694]]}, "definitions": "The barrier for holes is the channel's valence edge less the insulator's, and that for electrons is the insulator's conduction edge less the channel's. By our own rule, the glass's valence edge passes over one filled level for every 20 anions, which in oxides usually puts it 0.2 to 0.7 eV under the highest, and with nitrogen can put it further. Its conduction edge passes over up to as many empty levels that are spread over fewer than ten atoms.", "notes_on_the_results": {"why_null": "Most of this design's stacks have no gap, so charge can cross their interfaces and pin the line-up. The mean barriers are left null, as are those of each stack with no gap."}, "run_times": ["r²SCAN and HSE06 on the channel's crystal in our DFT code (8 atoms): 44 s on 16 vCPUs (Intel Xeon).", "melt, quench and vibrations of the glass with PET-MAD, 6 runs (133 atoms): 1,193 to 2,616 s each on 4 vCPUs (AMD EPYC, Intel Xeon).", "r²SCAN relaxation of the glass in our DFT code, 4 runs (133 atoms): 79 to 290 s each on 16 vCPUs (AMD EPYC, Intel Xeon).", "levels of the glass in our DFT code, once with HSE06 and twice with dielectric-dependent PBE0, 4 runs (133 atoms): 159 to 554 s each on 16 vCPUs (AMD EPYC).", "r²SCAN relaxation of the glass in our DFT code, with no result, 2 runs: 426 to 489 s each on 16 vCPUs (AMD EPYC, Intel Xeon).", "melt and quench of the insulator on the channel with PET-MAD, 10 runs (269 atoms): 846 to 1,929 s each on 16 vCPUs (AMD EPYC, Intel Xeon).", "r²SCAN relaxation of the stack in our DFT code, 10 runs (269 atoms): 257 to 773 s each on 16 vCPUs (AMD EPYC, Intel Xeon)."]}